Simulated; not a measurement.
{"formula": "V2Fe2Co2GaAl", "space_group": "P-4m2", "property": "relaxed structure and formation energy", "method": {"name": "r²SCAN", "program": "dft", "known_error": "On magnetic metals in our tests, it missed measured formation enthalpies by 0.08 eV per atom and volumes by 2% on average. Its competing phases and elements may have used any of our builds. Put on one zero, their energies agreed within 0.13 meV per atom in nine of ten, but about one magnetic run in fifty ended in another state."}, "notes": ["A learned potential took the relaxation's first steps, and DFT finished it. No distortion of lower symmetry was looked for, except any that an order of spins or orbitals brings, so the crystal may be unstable against one.", "The hull is built from a list of measured and predicted phases of these elements, in the same method. Most of those were relaxed by a learned potential and then loosely by DFT, which in a few left the potential's cell as it was.", "In our tests the cohesive energies of 22 transition metals missed by 0.4 eV per atom on average, and a compound carries its elements' errors in proportion.", "The states at the Fermi level are averaged over about 0.1 eV.", "A label such as V1 counts that element's sites, in the structure's order.", "Our list of phases has no other structure of this formula, so none was compared.", "r²SCAN puts the magnetic metals Cr, Fe and Co too low in energy beside many of their compounds, so one that has been made can seem unstable, most of all where that element is among its competing phases. In our tests, the formation energies of CoSb, Co₂P, Zr₂Co, HfCo₂, FeGe, FeSi and Cr₃Si lay about 0.1 to 0.2 eV per atom above measured ones, but those of Pt's alloys with Cr or Fe (CrPt₃, FePt, FePt₃ and Fe₃Pt) lay about as far below.", "r²SCAN can give a metal moments that are too large, or that the real one lacks, and can choose the wrong order."], "caution": "Some of these results are doubtful; see the notes after them.", "structure": {"cell": {"a": 4.033, "c": 5.81}, "sites": [["V", "1a", 0, 0, 0], ["V", "1c", 0.5, 0.5, 0.5], ["Fe", "2g", 0, 0.5, 0.2506], ["Co", "2g", 0, 0.5, 0.7487], ["Ga", "1b", 0.5, 0.5, 0], ["Al", "1d", 0, 0, 0.5]], "relaxed_in": "r²SCAN", "before_relaxation": {"source": "a calculated one from the Open Quantum Materials Database", "space_group": "P-4m2", "cell": {"a": 4.045, "c": 5.722}, "sites": [["V", "1a", 0, 0, 0], ["V", "1c", 0.5, 0.5, 0.5], ["Fe", "2g", 0, 0.5, 0.2507], ["Co", "2g", 0, 0.5, 0.7493], ["Ga", "1b", 0.5, 0.5, 0], ["Al", "1d", 0, 0, 0.5]]}}, "values": {"formation_energy_eV_per_atom": -0.289, "energy_above_hull_meV_per_atom": 23, "cohesive_energy_eV_per_atom": 4.61, "band_gap_eV": 0.0, "states_at_fermi_level_per_eV_per_atom": 0.35, "unenhanced_sommerfeld_coefficient_mJ_per_K2_per_mol_of_atoms": 0.83, "density_g_per_cm3": 7.52, "volume_Å3_per_atom": 11.81, "magnetic_order": "antiferromagnetic", "kind_of_order_is_decided_in_this_method": true, "net_moment_μB_per_formula_unit": 0.0, "dimensions_of_bonding": 3, "is_polar": false, "nearest_neighbours_Å": {"Co–Al": 2.48, "V–Co": 2.48, "V–Fe": 2.48, "Fe–Ga": 2.49}, "neighbours": {"V1": "4 Fe at 2.49 Å, 4 Co at 2.49 Å, 4 Ga at 2.85 Å and 2 Al at 2.90 Å", "V2": "4 Co at 2.48 Å, 4 Fe at 2.48 Å, 4 Al at 2.85 Å and 2 Ga at 2.90 Å", "Fe": "4 V (2 at 2.48 and 2 at 2.49 Å), 2 Al at 2.48 Å, 2 Ga at 2.49 Å and 6 Co (4 at 2.85, 1 at 2.89 and 1 at 2.92 Å)", "Co": "4 V (2 at 2.48 and 2 at 2.49 Å), 2 Al at 2.48 Å, 2 Ga at 2.49 Å and 6 Fe (4 at 2.85, 1 at 2.89 and 1 at 2.92 Å)", "Ga": "4 Fe at 2.49 Å, 4 Co at 2.49 Å and 6 V (4 at 2.85 and 2 at 2.90 Å)", "Al": "4 Co at 2.48 Å, 4 Fe at 2.48 Å and 6 V (4 at 2.85 and 2 at 2.90 Å)"}, "lowest_mixture_of_other_formulas": [{"formula": "Co2FeAl", "space_group": "Fm-3m", "share_of_atoms": 0.5, "formation_energy_eV_per_atom": -0.393, "structure_is_from": "the Materials Project"}, {"formula": "VFe3", "space_group": "Immm", "share_of_atoms": 0.167, "formation_energy_eV_per_atom": -0.115, "structure_is_from": "our own calculations"}, {"formula": "V3Ga", "space_group": "Fm-3m", "share_of_atoms": 0.167, "formation_energy_eV_per_atom": -0.278, "structure_is_from": "our own calculations"}, {"formula": "VGa", "space_group": "P4/mmm", "share_of_atoms": 0.167, "formation_energy_eV_per_atom": -0.301, "structure_is_by_analogy": true}], "energy_above_that_mixture_meV_per_atom": 23}, "notes_on_the_results": {"notes": ["The formation energy is relative to bcc V, ferromagnetic bcc Fe, ferromagnetic fcc Co (lower in r²SCAN than its usual form), α-Ga and fcc Al.", "In its magnetic order, a distortion strains the crystal by up to 1.9%, which is averaged out in the structure that is given."]}, "run_times": {"relaxation_and_ground_state": ["The learned potential PET-OMat, first guess at the structure, which DFT may not use (8 atoms): 9 s on 4 vCPUs (AMD EPYC).", "r²SCAN single point, 5 runs (8 atoms, spin-polarised): from 41 s (96 k-points) to 2.0 min (500 k-points, light settings) on 4 vCPUs (AMD EPYC), summing to 6.7 min.", "r²SCAN relaxation, 6 runs (spin-polarised): from 13 s (8 atoms, 392 k-points, 2 steps) to 35 s (16 atoms, 200 k-points, 7 steps) on 16 vCPUs (AMD EPYC), summing to 2.4 min.", "r²SCAN single point, 35 runs (8 atoms): from 12 s (490 k-points, light settings) to 77 s (490 k-points, spin-polarised, light settings) on 4 vCPUs, summing to 18 min.", "r²SCAN single point, 9 runs (spin-polarised): from 14 s to 49 s (both of those: 16 atoms, 250 k-points, light settings) on 16 vCPUs (AMD EPYC), summing to 3.5 min.", "r²SCAN single point with band energies (16 atoms, 432 k-points, bands at 189 k-points, spin-polarised): 75 s on 16 vCPUs (AMD EPYC).", "Together these used 3.6 vCPU-hours."]}}